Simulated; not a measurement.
{"formula": "Sc5Si3", "space_group": "P6_3/mcm", "property": "relaxed structure and ground state", "method": {"name": "PBEsol", "program": "VASP 6.6.1", "in_general": "The crystal is relaxed with density functional theory in VASP, a plane-wave PAW code, using PBEsol, a GGA functional, with spin. DFT starts from a learned potential's guess (PET-MAD or PET-OMat) where that lies near the starting structure, and from the starting structure too where the guess goes far. A few collinear magnetic orders are tried wherever a moment survives, and the relaxation keeps the starting symmetry unless such an order lowers it. All this is at 0 K, for perfectly ordered crystals, without zero-point energy, spin–orbit coupling, a Hubbard U or long-range dispersion forces. VASP gives the energies, forces and stresses, and our own optimiser moves the atoms and the cell, with the stress corrected for the finite cutoff."}, "structure": {"cell": {"a": 7.826, "c": 5.751}, "sites": [["Sc", "4d", "1/3", "2/3", 0], ["Sc", "6g", 0.2418, 0, 0.25], ["Si", "6g", 0.6045, 0, 0.25]], "relaxed_in": "PBEsol", "starting_structure": "a calculated one from the Materials Project", "before_relaxation": {"space_group": "P6_3/mcm", "cell": {"a": 7.895, "c": 5.845}, "sites": [["Sc", "4d", "1/3", "2/3", 0], ["Sc", "6g", 0.2415, 0, 0.25], ["Si", "6g", 0.6053, 0, 0.25]]}}, "values": {"volume_Å3_per_atom": 19.06, "density_g_per_cm3": 3.36, "formation_energy_eV_per_atom": -0.82, "band_gap_eV": 0.0, "magnetic_order": "none"}, "notes_on_the_results": {"notes": ["Relaxed Sc₅Si₃: space group P6_3/mcm, 16 atoms in the primitive cell, 19.06 Å³ per atom, 3.36 g/cm³", "Neighbours: Sc1 has 6 Si at 2.80 Å and 8 Sc (2 at 2.88 and 6 at 3.35 Å). Sc2 has 5 Si (2 at 2.70, 1 at 2.84 and 2 at 3.12 Å) and 10 Sc (2 at 3.28, 4 at 3.35 and 4 at 3.44 Å). Si has 9 Sc at 2.70 to 3.12 Å. The shortest Si–Si distance is 3.31 Å.", "Formation energy: −0.820 eV per atom, from hcp Sc (space group P6_3/mmc) and Si (space group Fd-3m).", "Magnetism: no moments. No lower state came from starting with parallel spins.", "Band gap (PBEsol): none, so it is a metal. The density of states at the Fermi level, averaged over about 0.1 eV, is 0.67 per eV per atom."]}, "run_times": {"this_calculation": ["VASP, PBEsol single point, 4 runs (16 atoms): from 41 s (96 k-points, light settings) to 1.8 min (175 k-points) on 32 vCPUs, summing to 5.2 min.", "The learned potential PET-OMat, finite-difference Hessian to precondition DFT's relaxation (16 atoms): 9 s on 4 vCPUs (Intel Xeon).", "VASP, PBEsol relaxation (16 atoms, 80 k-points, 3 steps): 1.7 min on 32 vCPUs (AMD EPYC).", "VASP, PBEsol single point with band energies (16 atoms, 175 k-points, bands at 64 k-points): 4.0 min on 32 vCPUs (AMD EPYC).", "Together these used 5.8 vCPU-hours."]}}